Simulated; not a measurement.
{"formula": "Cu8GeS6", "space_group": "Pmn2_1", "property": "piezoelectric response", "method": {"name": "r²SCAN, from the Berry phases and stresses of strained cells, the Born charges and the vibrations at Γ, at 0 K", "program": "dft", "known_error": "In our tests of r²SCAN on three crystals like wurtzite, d₃₃ was 2 to 20% from the measured one, and a soft crystal's coefficients, or those whose electrons' and atoms' parts largely cancel, can be much further off."}, "notes": ["The coefficients are the independent ones of one domain, in Voigt's notation, with x along a and y in the plane of a and b. e is for a held strain, and d for a free crystal. Both change sign in the inverted crystal.", "The remaining notes are on the crystal's structure and ground state.", "r²SCAN puts Cu's and Ag's filled d levels too high, so such a compound's gap is typically 0.6 to 1.1 eV too narrow, and can close."], "structure": {"cell": {"a": 7.007, "b": 6.947, "c": 9.765}, "sites": [["Cu", "2a", 0, 0.1096, 0], ["Cu", "2a", 0, 0.1993, 0.4339], ["Cu", "4b", 0.208, 0.6239, 0.8316], ["Cu", "4b", 0.2348, 0.665, 0.1076], ["Cu", "4b", 0.205, 0.0188, 0.2298], ["Ge", "2a", 0, 0.7482, 0.4828], ["S", "2a", 0, 0.2784, 0.2153], ["S", "2a", 0, 0.512, 0.6352], ["S", "2a", 0, 0.7776, 0.9808], ["S", "2a", 0, 1.0043, 0.6155], ["S", "4b", 0.2396, 0.258, 0.8597]], "relaxed_in": "r²SCAN", "starting_structure": "a measured one from the Crystallography Open Database"}, "values": {"largest_longitudinal_e_C_per_m2": 1.42, "largest_longitudinal_d_pC_per_N": 33.9, "largest_shear_d_pC_per_N": 43.2, "size_of_hydrostatic_d_pC_per_N": 12.8, "largest_longitudinal_g_mV_m_per_N": 149, "largest_thickness_coupling_k2_percent": 12.0, "largest_shear_thickness_coupling_k2_percent": 16.9, "largest_clamped_film_e31f_C_per_m2": 1.37, "largest_harvesting_figure_GPa": 9.4, "e_C_per_m2": {"e15": 0.25, "e24": -0.19, "e31": 0.21, "e32": -0.52, "e33": -1.42}, "d_pC_per_N": {"d15": 7.7, "d24": -6.5, "d31": 20.2, "d32": 1.0, "d33": -33.9}, "elastic_constants_GPa": {"C11": 123, "C12": 57.3, "C13": 68.9, "C22": 90.1, "C23": 52.0, "C33": 84.5, "C44": 28.8, "C55": 33.2, "C66": 26.2}}, "ground_state": {"method": "r²SCAN", "program": "dft", "energy_above_hull_meV_per_atom": 71, "magnetic_order": "none"}, "notes_on_the_results": {"notes": ["The longitudinal e is largest in size along c, at −1.42 C/m². Of that, −0.18 comes from the electrons with the atoms held, and −1.24 from the atoms' shifts, to which the vibration at 41 cm⁻¹ (89% Cu, by kinetic energy) gives −0.84.", "A plate's most nearly longitudinal thickness vibration has a coupling k² of up to 12.0%, with the plate's normal along c. Along it, the static permittivity with the cell held is 19.8, and the stiffness against stretching is 84 GPa. A shear thickness vibration's k² is up to 16.9%, with the normal along (x, y, z) = (0.56, 0.00, 0.83). Its motion is along (x, y, z) = (0.75, 0.00, −0.66), with an e of 0.75 C/m² in size and a stiffness at zero field of 17.5 GPa. The static permittivity along that normal is 18.0.", "In a film that its substrate holds in the plane, the transverse coefficient e₃₁,f, which is the charge on its faces for a stretch in the plane, is up to 1.37 C/m² in size, with the film's normal along c. With that normal, e₃₁,f is +1.37 C/m² for a stretch along (x, y, z) = (1.00, 0.00, 0.00), against +0.36 for one across that. Of the +1.37, +0.49 comes from the electrons with the atoms held, and +0.88 from the atoms' shifts, to which the vibration at 41 cm⁻¹ (89% Cu, by kinetic energy) gives +0.77. The harvesting figure e₃₁,f²/ε is up to 9.4 GPa, with the normal along c, where the film's relative permittivity is 22.5.", "In size, the largest longitudinal d is 33.9 pC/N, along c. The largest voltage coefficient g of a plate with electrodes on its faces, which is d over the free crystal's permittivity, both along its normal, is 149 mV m/N, along c. The largest shear coefficient of any cut is 43.2 pC/N in size, with the field along (x, y, z) = (0.56, 0.00, 0.83), and the shear in a plane that contains the field. The hydrostatic coefficient, which is the polarisation that an equal pressure on all sides gives, is 12.8 pC/N in size. For a field along the polar axis, in whichever sense gives the larger result, the least of the three principal strain coefficients is −20.2 pC/N."]}, "run_times": {"this_property": ["r²SCAN DFPT Γ-point phonons, permittivity and Born charges with their ground state (30 atoms, 72 k-points, further k-points of its own for the field's response): 12 min on 16 vCPUs (Intel Xeon).", "r²SCAN single point with Berry-phase polarisation, 7 runs (30 atoms, 245 k-points): 85 s to 2.7 min each on 16 vCPUs (Intel Xeon), summing to 13 min.", "Together these used 6.7 vCPU-hours."]}}